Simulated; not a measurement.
{"formula": "Sc3Ir2Ga9", "space_group": "Immm", "property": "electric field gradients and quadrupole couplings", "method": {"name": "r²SCAN", "program": "dft", "known_error": "These runs use's own PAW data, which differ from the ground state's."}, "notes": ["The gradients are for atoms at rest. Vzz is the tensor's principal value of largest size. A coupling is the size of eQVzz/h, for the isotope's tabulated quadrupole moment Q (Stone, IAEA, INDC(NDS)-0833, 2021). A site's number counts its element's sites in the structure's order.", "Spin–orbit coupling is left out, which can move the gradients at and beside Ir. In our tests it moved some heavy elements' by next to nothing, and Bi's in Bi₂Se₃ by over half."], "caution": "Some of these results are doubtful; see the notes after them.", "values": {"sites": {"Sc1": {"Vzz_1e21_V_per_m2": -2.96, "asymmetry": 0.43, "isotope": "45Sc", "quadrupole_coupling_size_MHz": 15.8, "highest_NQR_line_MHz": 3.31}, "Sc2": {"Vzz_1e21_V_per_m2": -2.89, "asymmetry": 0.28, "isotope": "45Sc", "quadrupole_coupling_size_MHz": 15.4, "highest_NQR_line_MHz": 3.27}, "Ir": {"Vzz_1e21_V_per_m2": -9.1, "asymmetry": 0.8, "Vzz_axis": "along c", "isotope": "191Ir", "quadrupole_coupling_size_MHz": 180, "highest_NQR_line_MHz": 99.0}, "Ga1": {"Vzz_1e21_V_per_m2": 9.06, "asymmetry": 0.92, "isotope": "69Ga", "quadrupole_coupling_size_MHz": 37.4, "highest_NQR_line_MHz": 21.2}, "Ga2": {"Vzz_1e21_V_per_m2": 2.75, "asymmetry": 0.75, "isotope": "69Ga", "quadrupole_coupling_size_MHz": 11.4, "highest_NQR_line_MHz": 6.19}, "Ga3": {"Vzz_1e21_V_per_m2": 3.6, "asymmetry": 0.63, "isotope": "69Ga", "quadrupole_coupling_size_MHz": 14.9, "highest_NQR_line_MHz": 7.92}}}, "structure": {"cell": {"a": 4.145, "b": 9.336, "c": 11.878}, "sites": [["Sc", "2a", 0, 0, 0], ["Sc", "4i", 0, 0, 0.2944], ["Ir", "4h", 0, 0.1684, 0.5], ["Ga", "2d", 0.5, 0, 0.5], ["Ga", "8l", 0, 0.2846, 0.1382], ["Ga", "8l", 0, 0.3676, 0.3496]], "relaxed_in": "r²SCAN", "starting_structure": "a calculated one from the Alexandria database"}, "ground_state": {"method": "r²SCAN", "program": "dft", "energy_above_hull_meV_per_atom": 51, "magnetic_order": "none"}, "notes_on_the_results": {"notes": ["By Löwdin's projections in the DFT code, Ir's d orbitals hold 8.13 electrons, and dxy + dx²−y² − (dxz + dyz)/2 − dz² is +0.02, with z along the axis of Vzz. These counts move charge from anions to cations, so they compare only between sites with like neighbours, and to about 0.03 electron. A positive imbalance makes Vzz more positive, but uneven p orbitals, which aren't counted, often outweigh it.", "The gradient at Ir is less sure than the known error says.", "At Sc1, Sc2, Ga1, Ga2 and Ga3, a coarser mesh of k-points may change the gradient by up to a quarter, or by 0.04 × 10²¹ V/m² where it is small.", "Where the asymmetry is near 1, Vzz's sign and axis say little."]}, "run_times": {"this_property": ["r²SCAN single point with electric field gradients (14 atoms, 864 k-points): 66 s on 4 vCPUs (Intel Xeon).", "r²SCAN single point with electric field gradients on a coarser k-mesh as a check (14 atoms, 432 k-points): 95 s on 4 vCPUs (Intel Xeon).", "r²SCAN single point (14 atoms, 432 k-points): 11 s on 16 vCPUs (AMD EPYC).", "Together these used 14 vCPU-minutes."]}}